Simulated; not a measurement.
{"formula": "MgNi5B2", "space_group": "Immm", "property": "Bader charges", "method": {"name": "r²SCAN, with Bader's analysis of the density", "program": "our DFT code", "known_error": "In our tests on over 100 crystals, our DFT code's and VASP's mean charges of an element differed by 0.01 e in the median, and by about 0.3 e at most, in perchlorates, where our DFT code's match a calculation with all the electrons."}, "notes": ["A Bader charge is not an oxidation state: in a salt it's usually smaller, and in an alloy it also counts how the atoms share the space.", "Our own script averages the atoms' charges, and gives any maximum of the density on a bond between two like atoms of a non-metal or metalloid to those atoms.", "Electrons between the atoms, as in an electride, count as an atom's unless the density has a maximum there."], "values": {"mean_charges_e": {"Mg": 1.63, "Ni": -0.21, "B": -0.28}, "mean_basin_volumes_Å3": {"Mg": 5.7, "Ni": 12.1, "B": 8.4}}, "structure": {"cell": {"a": 3.276, "b": 5.774, "c": 8.761}, "sites": [["Mg", "2a", 0, 0, 0], ["Ni", "2d", 0.5, 0, 0.5], ["Ni", "8l", 0, 0.2055, 0.3468], ["B", "4j", 0.5, 0, 0.2736]], "relaxed_in": "r²SCAN", "starting_structure": "a calculated one from the Alexandria database"}, "ground_state": {"method": "r²SCAN", "program": "our DFT code", "energy_above_hull_meV_per_atom": 86, "magnetic_order": "none"}, "run_times": {"this_property": ["Our DFT code, r²SCAN single point with Bader charges (8 atoms, 1,080 k-points): 35 s on 4 vCPUs (AMD EPYC)."]}}